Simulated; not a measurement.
{"formula": "Hf3Zr2Ga3", "space_group": "P6_3/mcm", "property": "orbital make-up of the electronic states", "method": {"name": "r²SCAN, with Löwdin's projections of the states", "program": "our DFT code", "known_error": "In our tests on 61 crystals, our DFT code and VASP agreed within 0.05 eV on a centre and 1 point on a share nine times in ten, but another choice of orbitals often changes a share by 10 to 60% of itself, and typically moves a centre by 0.1 eV, or by 0.3 for an early metal's d and 0.7 for a metal's p."}, "notes": ["Our DFT code projects the states on free atoms' orbitals, made orthogonal by Löwdin's method, and our own script averages over energy, so counts and shares are approximate.", "A shell's centre is the mean energy of the middle 80% of its filled states, over all its element's atoms, and its marks are the means around their 10% and 90% points. Its count includes its share of the bonds, so a formally empty shell has one too.", "Energies are from the Fermi level, and states are counted down to −17 eV. A shell may have gaps between its marks, so its centre is a mean and needn't be a level. Weight in a distant band can pull a mark far out, and the centre too.", "Densities of states are of both spins, and are converged to about 5%, except beside narrow peaks and in dips. Those at the Fermi level are averaged over about 0.1 eV, so beside a steep edge they take in its tail.", "The rest of the states lies in shells that aren't named, such as most elements' outer s, or in no orbital, as between the atoms. Most metals' empty p shells aren't projected on, so their neighbours' counts and shares take in part of that weight.", "These states are calculated without spin–orbit coupling, which would split Hf 5d."], "caution": "The crystal's structure or ground state is in some doubt; see the notes after the results.", "values": {"filled_shells": {"Hf 5d": {"electrons_per_atom": 2.9, "centre_eV": -1.46, "lower_mark_eV": -4.8, "upper_mark_eV": -0.3}, "Zr 4d": {"electrons_per_atom": 3.1, "centre_eV": -1.68, "lower_mark_eV": -5.1, "upper_mark_eV": -0.3}, "Ga 4s": {"electrons_per_atom": 1.1, "centre_eV": -6.46, "lower_mark_eV": -7.9, "upper_mark_eV": -3.4}, "Ga 4p": {"electrons_per_atom": 2.5, "centre_eV": -2.0, "lower_mark_eV": -4.8, "upper_mark_eV": -0.6}}, "states_at_the_fermi_level_per_eV_per_atom": 0.61, "mean_states_per_eV_per_atom_in_ranges_from_the_fermi_level": {"−1.5 to 0 eV": 1.08, "−0.3 to 0 eV": 0.74, "0 to 0.3 eV": 0.56, "0 to 1.5 eV": 0.65}, "shares_at_the_fermi_level_percent": {"Hf 5d": 51, "Zr 4d": 38, "Ga 4p": 8, "the rest": 3}, "states_at_the_fermi_level_per_eV_per_atom_of_its_element": {"Hf 5d": 0.83, "Zr 4d": 0.91, "Ga 4s": 0.007, "Ga 4p": 0.12}}, "structure": {"cell": {"a": 8.013, "c": 5.712}, "sites": [["Hf", "6g", 0.2413, 0, 0.25], ["Zr", "4d", "1/3", "2/3", 0], ["Ga", "6g", 0.6086, 0, 0.25]], "relaxed_in": "r²SCAN", "starting_structure": "a calculated one, made by putting other elements into a structure from the Materials Project or the Crystallography Open Database and relaxing it with the learned potential PET-OMat"}, "ground_state": {"method": "r²SCAN", "program": "our DFT code", "energy_above_hull_meV_per_atom": 20, "magnetic_order": "ferromagnetic"}, "notes_on_the_results": {"notes": ["Within 1.5 eV of the Fermi level the density of states, per eV and atom and averaged over about 0.1 eV, is highest (1.39) at −1.15 eV. It stays above half of that from −1.63 to −0.08 eV, which reaches beyond those 1.5 eV. Within 1.5 eV of the Fermi level it is lowest (0.30) at +0.40 eV.", "The remaining notes are on the crystal's structure and ground state.", "DFT often gives a metal weak moments that the real one lacks, so this one's may not be real."]}, "run_times": {"this_property": ["Our DFT code, r²SCAN single point with density of states, 2 runs (16 atoms, 1,200-point k-mesh for the density of states, spin-polarised): 3.0 min (150 k-points) and 5.1 min (640 k-points) on 16 vCPUs (Intel Xeon)."]}}